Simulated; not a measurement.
{"material": "Hf0.5Zr0.5O2 with La on 18.8% of the cation sites and compensating vacancies on 4.69% of the O sites, stress-free", "wanted": "its permittivity, stiffness and piezoelectric constants", "series": ["Hf0.5Zr0.5O2 with 6 X on cation sites and 3 anion vacancies, in a cell of 32 formula units, stress-free: the element X changes", "Hf0.5Zr0.5O2 with 2n La on cation sites and n anion vacancies, in a cell of 32 formula units, stress-free: the number n changes", "Fluorite oxides with 6 La on cation sites and 3 anion vacancies, in a cell of 32 formula units, stress-free: the host changes"], "method": "Plane-wave PAW DFT in our DFT code, at 0 K, in a neutral periodic cell of 32 formula units, Hf13Zr13La6O61, with a smooth cutoff centred at 570 eV (510 in HSE06). Structures were searched with the learned potential PET-MAD, and relaxed on the forces of r²SCAN+rVV10. The cations are in one fixed quasi-random arrangement. Vacancies and guest anions are on the lowest sites that a search of each stress-free phase found. The search for the tetragonal phase leans against forms in which Hf and Zr lose their eighth bond, so such a form can lie lower. The cell's edges are relaxed and its angles held, but for the monoclinic one. Values in r²SCAN, PBEsol, LDA and HSE06 are each relaxed again in that functional, on its own lattice. Gaps are between the last filled and the first empty level on four k-points that include Γ, after a search for lower electronic states. Optical permittivities and Born charges are by perturbation theory, on k-points that our DFT code refines. The ions' harmonic response, the stiffness and the Berry phases are by finite differences on the k-point (¼, ¼, ¼), and in HSE06 on those four points.", "definitions": "Permittivities are relative and at fixed strain, stiffnesses are at fixed field, and piezoelectric constants are the proper ones. All are those of one domain, with no part from moving walls, hopping defects or a change of phase. Axes 1, 2 and 3 are x, y and z, which lie along or near each cell's a, b and c. In the polar phase a is the long axis, and c points along the polarisation as counted from the fluorite structure. The tetragonal phase has a cell like the fluorite's, and its fourfold axis is that of its largest shift, which is usually a. d33f is along c, with the plane across it clamped. A mean is a third of the trace. The effective polar frequency is that at which one vibration with all the Born charges' strength would give the ions' part of the permittivity. The shifts are means along axis 3, for a field or a strain along it, and linearity is tested only there. Coordinations are Hoppe's effective ones.", "known_errors": ["Mean errors of r²SCAN+rVV10 against measurements at room temperature, with marks that were set beforehand: monoclinic and polar fluorites' static permittivity, 17% on 4 values (mark 25%); bulk yttria-stabilised zirconia's static permittivity, 21% on 4 values (mark 20%) and 44% on 1 change with doping, which misses; doped tetragonal and cubic films' static permittivity, 41% on 6 values (mark 25%), which misses; yttria-stabilised zirconia's optical permittivity, 9% on 1 value (mark 10%).", "For HfO2 and its alloys alone, the sizes were off by these amounts: static permittivity −31 to +145% (8 values).", "For ZrO2 and its alloys alone, the sizes were off by these amounts: static permittivity −11 to +27% (6 values); optical permittivity +9% (1 value).", "Laboratories differ by up to about half on these permittivities. Stiffnesses, piezoelectric constants, strained films and uncompensated vacancies weren't checked against measurements.", "Against denser k-meshes, in one or two doped cells, the semilocal permittivities, stiffnesses and e33 moved by 0.2% at most, and the shears' e by under 2%, but the one k-point splits tetragonal HfO2's two equal principal values by up to 6%.", "In 16 polar cells VASP, along our DFT code's patterns of shifts, differed on average by 2.9% in the ions' part of ε33, 3.7% in e33 and 0.6% in C33.", "In 3 doped hafnias, the standard deviation between two or three quasi-random arrangements was 0 to 2% in the monoclinic phase's mean static permittivity, 1 to 5% in the polar one's, 18 to 39% in the tetragonal one's and 7 to 43% in e33.", "In 5 doped zirconias, the standard deviation between two or three quasi-random arrangements was 0 to 1% in the monoclinic phase's mean static permittivity, 1 to 10% in the polar one's, 2 to 7% in the tetragonal one's and 3 to 32% in e33."], "doubts": ["Some of these results are doubtful; see the notes after them."], "phases": {"polar orthorhombic (Pca2₁)": {"mean_static_permittivity": {"r²SCAN+rVV10": 25.7, "r²SCAN": 26.5, "PBEsol": 26.3, "LDA": 25.0, "HSE06": 25.4}, "static_permittivity_11_22_33": {"r²SCAN+rVV10": [25.4, 24.9, 26.8], "r²SCAN": [25.5, 25.7, 28.4], "PBEsol": [25.9, 26.5, 26.6], "LDA": [24.2, 25.2, 25.7], "HSE06": [25.1, 25.0, 26.2]}, "mean_optical_permittivity": {"r²SCAN+rVV10": 4.77, "r²SCAN": 4.74, "PBEsol": 5.18, "LDA": 5.19, "HSE06": 4.42}, "e33_C_per_m2": {"r²SCAN+rVV10": -0.06, "r²SCAN": -0.55, "PBEsol": -0.41, "LDA": -0.38, "HSE06": -0.54}, "e31_C_per_m2": {"r²SCAN+rVV10": -0.79, "r²SCAN": -1.16, "PBEsol": -0.51, "LDA": -0.16, "HSE06": -0.93}, "e32_C_per_m2": {"r²SCAN+rVV10": -0.2, "r²SCAN": -0.66, "PBEsol": -0.47, "LDA": -0.31, "HSE06": -0.66}, "e15_C_per_m2": {"r²SCAN+rVV10": 0.23, "r²SCAN": -0.02, "PBEsol": -0.04, "LDA": 0.12, "HSE06": -0.24}, "e24_C_per_m2": {"r²SCAN+rVV10": 0.72, "r²SCAN": 0.6, "PBEsol": 0.63, "LDA": 0.76, "HSE06": 0.54}, "d33_pm_per_V": {"r²SCAN+rVV10": 1.1, "r²SCAN": -0.3, "PBEsol": -0.6, "LDA": -1.0, "HSE06": -0.5}, "d31_pm_per_V": {"r²SCAN+rVV10": -3.5, "r²SCAN": -3.8, "PBEsol": -0.9, "LDA": 0.6, "HSE06": -2.5}, "d32_pm_per_V": {"r²SCAN+rVV10": 0.3, "r²SCAN": -0.7, "PBEsol": -0.9, "LDA": -0.7, "HSE06": -1.0}, "d15_pm_per_V": {"r²SCAN+rVV10": 5.9, "r²SCAN": -0.1, "PBEsol": -0.4, "LDA": 2.7, "HSE06": -4.2}, "d24_pm_per_V": {"r²SCAN+rVV10": 10.2, "r²SCAN": 8.6, "PBEsol": 9.6, "LDA": 11.5, "HSE06": 7.4}, "d33f_pm_per_V": {"r²SCAN+rVV10": -0.06, "r²SCAN": -1.74, "PBEsol": -1.21, "LDA": -0.99, "HSE06": -1.61}, "C11_C22_C33_GPa": {"r²SCAN+rVV10": [306, 341, 331], "r²SCAN": [294, 331, 326], "PBEsol": [304, 325, 322], "LDA": [325, 347, 340], "HSE06": [298, 330, 334]}, "C23_C13_C12_GPa": {"r²SCAN+rVV10": [130, 122, 135], "r²SCAN": [122, 104, 118], "PBEsol": [122, 111, 123], "LDA": [134, 124, 135], "HSE06": [118, 100, 114]}, "C44_C55_C66_GPa": {"r²SCAN+rVV10": [73, 57, 81], "r²SCAN": [70, 59, 77], "PBEsol": [69, 61, 77], "LDA": [71, 66, 83], "HSE06": [73, 60, 76]}, "Hill_bulk_and_shear_moduli_GPa": {"r²SCAN+rVV10": [193, 79], "r²SCAN": [181, 79], "PBEsol": [184, 79], "LDA": [199, 83], "HSE06": [180, 81]}, "gap_eV": {"r²SCAN+rVV10": 4.07, "r²SCAN": 4.22, "PBEsol": 3.74, "LDA": 3.71, "HSE06": 5.39}, "lattice_constants_A": {"r²SCAN+rVV10": [5.293, 5.142, 5.201], "r²SCAN": [5.315, 5.154, 5.215], "PBEsol": [5.285, 5.132, 5.192], "LDA": [5.235, 5.093, 5.15], "HSE06": [5.306, 5.149, 5.207]}, "what_explains_them_in_r²SCAN+rVV10": {"volume_per_cation_site_A3": 35.39, "density_g_per_cm3": 7.794, "by_element": {"La": {"coordination": 7.2, "bond_A": 2.447, "bader_charge_e": 2.15, "mean_born_charge_e": 4.24, "shift_against_O_pm_per_MV_per_cm": 1.5, "shift_against_O_pm_per_percent_of_strain": -0.84}, "Hf": {"coordination": 6.6, "bond_A": 2.135, "bader_charge_e": 2.72, "mean_born_charge_e": 5.19, "shift_against_O_pm_per_MV_per_cm": 0.78, "shift_against_O_pm_per_percent_of_strain": -0.16}, "Zr": {"coordination": 6.3, "bond_A": 2.134, "bader_charge_e": 2.66, "mean_born_charge_e": 5.24, "shift_against_O_pm_per_MV_per_cm": 1.38, "shift_against_O_pm_per_percent_of_strain": 0.0}, "O": {"coordination": 3.2, "bond_A": 2.157, "bader_charge_e": -1.36, "mean_born_charge_e": -2.64}}, "largest_shear_stress_that_the_held_shape_leaves_GPa": 1.5, "anions'_mean_polar_shift_A": 0.147, "vacancies'_and_guest_anions'_sites": [{"what": "anion vacancy", "bonded_sites": ["La", "La", "Zr"], "nearest_dopant_A": 2.1, "nearest_vacancy_A": 5.3}, {"what": "anion vacancy", "bonded_sites": ["Zr", "Zr", "Zr"], "nearest_dopant_A": 4.3, "nearest_vacancy_A": 5.3}, {"what": "anion vacancy", "bonded_sites": ["Hf", "La", "Zr"], "nearest_dopant_A": 2.1, "nearest_vacancy_A": 5.3}], "effective_polar_frequency_per_cm": 270, "ions'_part_of_the_permittivity_33": {"linear": 22.1, "between fields of ±1 MV/cm": 25.8}, "with_the_ions_clamped": {"e33_C_per_m2": 0.38, "C33_GPa": 393}, "ions'_part_of_e33_C_per_m2": {"linear": -0.44, "between strains of ±0.5%": -0.44}}}, "tetragonal (P4₂/nmc)": {"mean_static_permittivity": {"r²SCAN+rVV10": 29.7, "PBEsol": 30.7, "LDA": 31.5, "HSE06": 29.0}, "static_permittivity's_principal_values": {"r²SCAN+rVV10": [24.2, 32.2, 32.8], "PBEsol": [25.7, 31.8, 34.7], "LDA": [24.1, 27.6, 42.9], "HSE06": [24.5, 30.3, 32.1]}, "mean_optical_permittivity": {"r²SCAN+rVV10": 4.8, "PBEsol": 5.22, "LDA": 5.24, "HSE06": 4.45}, "Hill_bulk_and_shear_moduli_GPa": {"r²SCAN+rVV10": [194, 75]}, "gap_eV": {"r²SCAN+rVV10": 4.02, "PBEsol": 3.54, "LDA": 3.5, "HSE06": 5.22}, "lattice_constants_A": {"r²SCAN+rVV10": [5.204, 5.188, 5.193], "PBEsol": [5.192, 5.175, 5.184], "LDA": [5.15, 5.127, 5.14], "HSE06": [5.204, 5.204, 5.199]}, "share_of_Hf_and_Zr_with_eight_bonds_of_those_that_vacancies_allow": {"r²SCAN+rVV10": 0.25, "PBEsol": 0.25, "LDA": 0.31, "HSE06": 0.18}, "no_value": {"r²SCAN": "It distorted past our own limits for counting it as that phase. It ended 0.42 Å rms from the pure cubic phase, with 8 atoms over 0.7 Å from its sites, and 22% of the way to the antipolar phase."}, "note": "In r²SCAN+rVV10 it's nearer to the cubic phase than to the tetragonal one.", "what_explains_them_in_r²SCAN+rVV10": {"volume_per_cation_site_A3": 35.06, "density_g_per_cm3": 7.869, "by_element": {"La": {"coordination": 7.6, "bond_A": 2.454, "bader_charge_e": 2.16, "mean_born_charge_e": 4.22, "shift_against_O_pm_per_MV_per_cm": 0.85}, "Hf": {"coordination": 6.6, "bond_A": 2.132, "bader_charge_e": 2.72, "mean_born_charge_e": 5.25, "shift_against_O_pm_per_MV_per_cm": 0.95}, "Zr": {"coordination": 6.5, "bond_A": 2.153, "bader_charge_e": 2.68, "mean_born_charge_e": 5.37, "shift_against_O_pm_per_MV_per_cm": 0.93}, "O": {"coordination": 3.3, "bond_A": 2.168, "bader_charge_e": -1.36, "mean_born_charge_e": -2.68}}, "largest_shear_stress_that_the_held_shape_leaves_GPa": 1.3, "anions'_mean_tetragonal_shift_along_a_b_c_A": [0.03, 0.01, 0.09], "vacancies'_and_guest_anions'_sites": [{"what": "anion vacancy", "bonded_sites": ["Hf", "Hf", "Zr", "Zr"], "nearest_dopant_A": 4.3, "nearest_vacancy_A": 5.8}, {"what": "anion vacancy", "bonded_sites": ["Hf", "Hf", "La", "Zr"], "nearest_dopant_A": 2.2, "nearest_vacancy_A": 5.8}, {"what": "anion vacancy", "bonded_sites": ["Hf", "La", "Zr", "Zr"], "nearest_dopant_A": 2.2, "nearest_vacancy_A": 5.8}], "effective_polar_frequency_per_cm": 251, "ions'_part_of_the_permittivity_33": {"linear": 23.0, "between fields of ±1 MV/cm": 23.1}}}, "monoclinic (P2₁/c)": {"mean_static_permittivity": {"r²SCAN+rVV10": 20.6, "r²SCAN": 20.8, "PBEsol": 20.9, "LDA": 20.0, "HSE06": 20.3}, "static_permittivity's_principal_values": {"r²SCAN+rVV10": [17.7, 20.6, 23.6], "r²SCAN": [17.8, 21.1, 23.4], "PBEsol": [18.2, 21.2, 23.4], "LDA": [17.6, 20.0, 22.5], "HSE06": [17.5, 20.4, 23.1]}, "mean_optical_permittivity": {"r²SCAN+rVV10": 4.6, "r²SCAN": 4.55, "PBEsol": 4.97, "LDA": 5.0, "HSE06": 4.24}, "Hill_bulk_and_shear_moduli_GPa": {"r²SCAN+rVV10": [133, 68]}, "gap_eV": {"r²SCAN+rVV10": 4.07, "r²SCAN": 4.12, "PBEsol": 3.61, "LDA": 3.54, "HSE06": 5.25}, "lattice_constants_A": {"r²SCAN+rVV10": [5.378, 5.232, 5.259], "r²SCAN": [5.408, 5.253, 5.278], "PBEsol": [5.375, 5.23, 5.26], "LDA": [5.316, 5.184, 5.211], "HSE06": [5.409, 5.254, 5.272]}, "what_explains_them_in_r²SCAN+rVV10": {"angles_deg": [90.0, 90.0, 97.5], "volume_per_cation_site_A3": 36.68, "density_g_per_cm3": 7.52, "by_element": {"La": {"coordination": 6.8, "bond_A": 2.417, "bader_charge_e": 2.15, "mean_born_charge_e": 4.24, "shift_against_O_pm_per_MV_per_cm": 0.77}, "Hf": {"coordination": 6.4, "bond_A": 2.125, "bader_charge_e": 2.71, "mean_born_charge_e": 5.11, "shift_against_O_pm_per_MV_per_cm": 0.66}, "Zr": {"coordination": 6.2, "bond_A": 2.127, "bader_charge_e": 2.66, "mean_born_charge_e": 5.14, "shift_against_O_pm_per_MV_per_cm": 0.66}, "O": {"coordination": 3.1, "bond_A": 2.15, "bader_charge_e": -1.36, "mean_born_charge_e": -2.6}}, "largest_shear_stress_that_the_held_shape_leaves_GPa": 0.6, "vacancies'_and_guest_anions'_sites": [{"what": "anion vacancy", "bonded_sites": ["Hf", "La", "Zr"], "nearest_dopant_A": 2.1, "nearest_vacancy_A": 5.4}, {"what": "anion vacancy", "bonded_sites": ["Zr", "Zr", "Zr"], "nearest_dopant_A": 3.8, "nearest_vacancy_A": 4.0}, {"what": "anion vacancy", "bonded_sites": ["Hf", "Hf", "Zr"], "nearest_dopant_A": 3.6, "nearest_vacancy_A": 4.0}], "effective_polar_frequency_per_cm": 303, "ions'_part_of_the_permittivity_33": {"linear": 16.1, "between fields of ±1 MV/cm": 16.1}}}}, "changes": {"from": "Hf0.5Zr0.5O2, stress-free", "the polar phase's mean static permittivity": {"r²SCAN+rVV10": 2.8, "r²SCAN": 2.9, "PBEsol": 2.1, "LDA": 2.3, "HSE06": 2.7, "methods_agree_on_the_sign": "yes"}, "the polar phase's e33, in C/m²": {"r²SCAN+rVV10": 1.46, "r²SCAN": 0.82, "PBEsol": 1.03, "LDA": 1.23, "HSE06": 0.81, "methods_agree_on_the_sign": "yes"}, "the polar phase's d33 with its plane clamped, in pm/V": {"r²SCAN+rVV10": 3.82, "r²SCAN": 1.74, "PBEsol": 2.61, "LDA": 3.17, "HSE06": 1.71, "methods_agree_on_the_sign": "yes"}, "the tetragonal phase's mean static permittivity": {"r²SCAN+rVV10": -30.5, "PBEsol": -32.7, "LDA": -14.7, "HSE06": -33.9, "methods_agree_on_the_sign": "yes"}, "the monoclinic phase's mean static permittivity": {"r²SCAN+rVV10": 2.1, "r²SCAN": 2.0, "PBEsol": 1.5, "LDA": 1.5, "HSE06": 2.2, "methods_agree_on_the_sign": "yes"}}, "r²SCAN+rVV10_structure_of_the_polar_phase": {"cell_A": [[10.587, 0.0, 0.0], [0.0, 10.285, 0.0], [0.0, 0.0, 10.402]], "fractional_positions": {"La": "0.9916 0.9951 0.9928; 0.7577 0.5028 0.7589; 0.4998 0.7663 0.7357; 0.4994 0.5012 0.4941; 0.4963 0.2445 0.2434; 0.2607 0.4977 0.7553", "Hf": "0.9902 0.0003 0.5009; 0.0178 0.7544 0.2580; 0.9896 0.4844 0.5054; 0.0145 0.2540 0.7503; 0.7489 0.7546 0.4973; 0.7319 0.2512 0.5104; 0.5180 0.7560 0.2386; 0.4870 0.4895 0.9972; 0.5131 0.2502 0.7595; 0.2627 0.9930 0.2635; 0.2340 0.7661 0.0174; 0.2402 0.7716 0.4973; 0.2349 0.2604 0.0098", "Zr": "0.0028 0.7481 0.7193; 0.9918 0.4891 0.9974; 0.0101 0.2578 0.2510; 0.7620 0.9954 0.7412; 0.7692 0.9871 0.2570; 0.7389 0.7697 0.0068; 0.7623 0.4745 0.2633; 0.7362 0.2606 0.0024; 0.4857 0.9908 0.9958; 0.5153 0.9946 0.4842; 0.2491 0.9821 0.7616; 0.2526 0.4961 0.2466; 0.2354 0.2614 0.4883", "O": "0.8502 0.8275 0.8481; 0.8888 0.8671 0.6091; 0.8772 0.8557 0.3715; 0.8738 0.8377 0.1304; 0.0106 0.5822 0.8217; 0.8713 0.6207 0.5902; 0.9273 0.5917 0.3273; 0.8144 0.5891 0.9947; 0.8797 0.3375 0.8824; 0.8872 0.3542 0.6264; 0.8692 0.3524 0.3864; 0.8822 0.3712 0.1324; 0.9310 0.0816 0.7959; 0.8324 0.0979 0.5713; 0.9257 0.0952 0.3339; 0.8148 0.1041 0.1009; 0.6238 0.8932 0.8834; 0.6489 0.8908 0.6098; 0.6240 0.8673 0.3725; 0.6289 0.8998 0.1320; 0.6343 0.6410 0.6045; 0.6714 0.6365 0.3362; 0.5738 0.6628 0.0618; 0.6119 0.3733 0.8897; 0.6332 0.3672 0.6333; 0.6367 0.3709 0.3758; 0.6364 0.3996 0.1254; 0.6872 0.1522 0.8270; 0.5764 0.1377 0.5980; 0.6571 0.1132 0.3620; 0.5719 0.1519 0.0522; 0.3500 0.8608 0.8839; 0.3696 0.9204 0.6085; 0.3776 0.8551 0.3653; 0.3826 0.8547 0.1232; 0.4823 0.5623 0.8148; 0.3562 0.6499 0.5899; 0.4210 0.5951 0.2719; 0.3062 0.5913 0.9985; 0.3711 0.3358 0.8814; 0.3738 0.3193 0.6231; 0.3464 0.3773 0.3720; 0.3674 0.3775 0.1175; 0.4235 0.0819 0.8225; 0.3813 0.1085 0.3974; 0.3317 0.1030 0.1094; 0.1216 0.8368 0.8669; 0.1309 0.8801 0.6281; 0.1207 0.8988 0.3825; 0.1388 0.8893 0.1430; 0.1081 0.6388 0.5780; 0.1823 0.6642 0.3315; 0.0724 0.6533 0.0905; 0.1164 0.3654 0.8833; 0.1239 0.3771 0.6178; 0.1121 0.3934 0.3732; 0.1299 0.3979 0.1251; 0.1696 0.1273 0.8586; 0.1101 0.1306 0.5948; 0.1647 0.1541 0.3303; 0.0779 0.1674 0.0929"}}, "notes_on_the_results": {"doubts": ["In r²SCAN+rVV10, r²SCAN and HSE06 the polar cell lies 25 to 26% of the way from the pure phase to another polar variant or the monoclinic phase, so its piezoelectric constants can be far from an undistorted one's.", "The methods disagree widely on the polar phase's e33, in C/m²: from -0.55 to -0.06.", "In every method the tetragonal cell has distorted with the cell's own period, and only 18 to 31% of the Hf and Zr that could have eight bonds keep them. That can halve its permittivity.", "In r²SCAN, PBEsol, LDA and HSE06 the monoclinic cell lies 25 to 28% of the way from the pure phase to the tetragonal phase, so its permittivity can be far from an undistorted one's."]}, "run_times": ["one phase's search with PET-MAD, and its r²SCAN+rVV10 relaxations in our DFT code, 5 runs (93 atoms): 1,092 to 4,701 s each on 8 vCPUs (AMD EPYC).", "one phase's search with PET-MAD, and its r²SCAN+rVV10 relaxations in our DFT code (93 atoms): 2,282 s on 4 vCPUs (AMD EPYC).", "r²SCAN+rVV10 relaxations and responses to fields and strains, for 3 phases, in our DFT code (93 atoms): 2,543 s on 16 vCPUs (AMD EPYC).", "the phases relaxed again in r²SCAN, in our DFT code, with steps from PET-MAD (93 atoms): 153 s on 8 vCPUs (AMD EPYC).", "r²SCAN relaxations and responses to fields and strains, for 2 phases, in our DFT code (93 atoms): 1,009 s on 16 vCPUs (AMD EPYC).", "the phases relaxed again in PBEsol, in our DFT code, with steps from PET-MAD (93 atoms): 120 s on 8 vCPUs (AMD EPYC).", "PBEsol relaxations and responses to fields and strains, for 3 phases, in our DFT code (93 atoms): 1,095 s on 16 vCPUs (AMD EPYC).", "the phases relaxed again in LDA, in our DFT code, with steps from PET-MAD (93 atoms): 217 s on 8 vCPUs (AMD EPYC).", "LDA relaxations and responses to fields and strains, for 3 phases, in our DFT code (93 atoms): 847 s on 16 vCPUs (AMD EPYC).", "HSE06 relaxations and responses to fields and strains, for 3 phases, in our DFT code (93 atoms): 494 s on one H200."]}